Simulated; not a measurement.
{"formula": "LaOs4Sb12", "space_group": "Im-3", "property": "sound speeds, the Debye temperature, and rough estimates of the thermal conductivity", "method": {"name": "Christoffel's equation for sound, starting from the crystal as relaxed in MS2", "program": "VASP 6.6.1", "in_general": "The elastic constants, from strained cells in the ground state's own method, give the speeds and the Debye temperature. Cahill's model gives the conductivity of a glass, and Slack's formula a rough one for the crystal, with no scattering calculated and the anharmonicity guessed from Poisson's ratio. In our test on 51 measured crystals, with r²SCAN's elastic constants, Slack's was typically off by a factor of 2.6, either way. The ground state's own program gives the stresses. Our own scripts fit the elastic constants to them, and apply the published formulas."}, "values": {"longitudinal_sound_speed_of_a_polycrystal_in_km/s": null, "shear_sound_speed_of_a_polycrystal_in_km/s": null, "Debye_mean_of_the_sound_speeds_in_km/s": null, "highest_sound_speed_in_any_direction_in_km/s": null, "lowest_sound_speed_in_any_direction_in_km/s": null, "acoustic_impedance_of_a_polycrystal_in_MRayl": null, "Debye_temperature_from_the_elastic_constants_in_K": null, "least_lattice_thermal_conductivity_at_300_K_by_Cahill's_model_in_W/(m_K)": null, "lattice_thermal_conductivity_at_300_K_by_Slack's_formula_in_W/(m_K)": null}, "structure": {"cell": {"a": 9.32}, "sites": [["La", "2a", 0, 0, 0], ["Os", "8c", 0.25, 0.25, 0.25], ["Sb", "24g", 0, 0.1579, 0.3404]], "relaxed_in": "MS2", "starting_structure": "a calculated one from the Materials Project"}, "notes_on_the_results": {"notes": ["Sound, from the elastic constants by VASP's MS2: not settled, since a strained cell's calculation failed."]}, "run_times": {"this_calculation": ["The learned potential PET-OMat, finite-difference Hessian to precondition DFT's relaxation, 2 runs (17 atoms): 12 s each on 4 vCPUs (AMD EPYC).", "VASP, MS2 relaxation in a fixed cell for the elastic constants (17 atoms, 7×7×7 k-mesh, 5 steps): 2.8 h on 32 vCPUs (AMD EPYC).", "VASP, MS2 relaxation in a fixed cell for the elastic constants, unfinished (17 atoms, 7×7×7 k-mesh): 5.0 h on 32 vCPUs (AMD EPYC).", "Together these used 249 vCPU-hours."]}}